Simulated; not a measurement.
{"formula": "La2RhAuCd4", "space_group": "Amm2", "property": "Bader charges", "method": {"name": "r²SCAN, with Bader's analysis of the density", "program": "our DFT code", "known_error": "In our tests on over 100 crystals, our DFT code's and VASP's mean charges of an element differed by 0.01 e in the median, and by about 0.3 e at most, in perchlorates, where our DFT code's match a calculation with all the electrons."}, "notes": ["Sites are numbered by element in the order of the structure's list, and are given only where an element's atoms differ by 0.05 e or more.", "A Bader charge is not an oxidation state: in a salt it's usually smaller, and in an alloy it also counts how the atoms share the space.", "Our own script averages the atoms' charges, and gives any maximum of the density on a bond between two like atoms of a non-metal or metalloid to those atoms.", "Electrons between the atoms, as in an electride, count as an atom's unless the density has a maximum there.", "The values leave out spin–orbit coupling."], "values": {"mean_charges_e": {"La": 1.44, "Rh": -1.0, "Au": -1.15, "Cd": -0.18}, "charges_of_unlike_sites_e": {"La1": 1.4, "La2": 1.48}, "mean_basin_volumes_Å3": {"La": 23.4, "Rh": 22.7, "Au": 25.7, "Cd": 23.4}}, "structure": {"cell": {"a": 8.492, "b": 4.416, "c": 10.081}, "sites": [["La", "2a", 0, 0, 0], ["La", "2b", 0.5, 0, 0.1207], ["Rh", "2a", 0, 0, 0.2563], ["Au", "2b", 0.5, 0, 0.8305], ["Cd", "4c", 0.1972, 0, 0.7007], ["Cd", "4c", 0.2879, 0, 0.4072]], "relaxed_in": "r²SCAN", "starting_structure": "a calculated one from the Open Quantum Materials Database"}, "ground_state": {"method": "r²SCAN", "program": "our DFT code", "energy_above_hull_meV_per_atom": 0, "magnetic_order": "none"}, "run_times": {"this_property": ["Our DFT code, r²SCAN single point with Bader charges (8 atoms, 480 k-points): 73 s on 4 vCPUs (Intel Xeon)."]}}